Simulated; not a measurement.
{"formula": "YbHf2Ir3", "space_group": "P4/mmm", "property": "plasma frequency and Fermi velocity", "method": {"name": "r²SCAN", "program": "The DFT code and BoltzTraP2 26.3.1", "known_error": "In our tests on 28 metals, its plasma frequencies missed the measured ones by 13% in the median and were mostly too high, most of all in the magnets Fe and FeSn, at 1.7 and 2.6 times the measured."}, "notes": ["BoltzTraP2 interpolated the bands from 11487 irreducible k-points. The sums over the Fermi surface are at 300 K, without spin–orbit coupling. The plasma frequency is Drude's, unscreened. All electrons are taken to have one mean free path λ, which isn't calculated. Correlations that make electrons heavier are left out.", "These are the figures of the magnetic order that is given, and can change much with that order.", "The remaining notes are on the crystal's structure and ground state.", "r²SCAN binds trivalent Yb too weakly, by about 0.6 eV for each Yb atom beyond its usual error, and divalent YbCl₂ by 0.4, in our tests against measurement. It also puts Yb's filled 4f levels too high, which narrows the gap of a compound of divalent Yb or closes it."], "caution": "The crystal's structure or ground state is in some doubt; see the notes after the results.", "structure": {"cell": {"a": 3.216, "c": 10.552}, "sites": [["Yb", "1a", 0, 0, 0], ["Hf", "2g", 0, 0, 0.3373], ["Ir", "1d", 0.5, 0.5, 0.5], ["Ir", "2h", 0.5, 0.5, 0.1949]], "relaxed_in": "r²SCAN", "starting_structure": "a guess, made by putting other elements into another crystal's structure, and relaxing or resizing it with learned potentials"}, "values": {"plasma_frequency_eV": 3.12, "rms_fermi_velocity_1e5_m_per_s": 2.96, "resistivity_times_mean_free_path_1e-16_ohm_m2": 19.7, "lowest_plasma_frequency_eV": 2.21, "highest_plasma_frequency_eV": 3.49, "resistivity_times_mean_free_path_along_best_axis_1e-16_ohm_m2": 16.1, "resistivity_times_mean_free_path_along_worst_axis_1e-16_ohm_m2": 36.0}, "ground_state": {"method": "r²SCAN", "program": "dft", "energy_above_hull_meV_per_atom": 20, "magnetic_order": "antiferromagnetic"}, "notes_on_the_results": {"notes": ["The plasma frequency is 3.49 eV in the ab plane and 2.21 along c, with a root mean square of 3.12. On their own k-mesh, these sums have 0.78 states per eV and atom at the Fermi level.", "The resistivity times λ is 16.1 × 10⁻¹⁶ Ω m² in the ab plane and 36.0 along c, with a harmonic mean of 19.7.", "The remaining notes are on the crystal's structure and ground state.", "DFT often gives a metal weak moments that the real one lacks, so this one's may not be real.", "Spin–orbit coupling takes the ground state's density of states at the Fermi level from 0.84 to 1.11 per eV per atom. So large a change may come from a sharp peak, and is then unreliable."]}, "run_times": {"this_property": ["r²SCAN single point with band energies, 54 runs (12 atoms, 512 k-points, spin-polarised): from 29 s (bands at 56 k-points) to 2.6 min (bands at 410 k-points) on 16 vCPUs, summing to 71 min.", "BoltzTraP2, band interpolation and Boltzmann transport, 5 runs (12 atoms): from 10 s (36 bands, 56 irreducible k-points) to 31 s (36 bands, 1,554 irreducible k-points) on 4 vCPUs, summing to 84 s.", "BoltzTraP2, band interpolation and Boltzmann transport, 2 runs (12 atoms, 36 bands): 2.5 min (4,305 irreducible k-points) and 15 min (11,487 irreducible k-points) on 32 vCPUs (AMD EPYC).", "Together these used 28 vCPU-hours."]}}